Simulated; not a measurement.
{"formula": "RbMgF3", "space_group": "Pm-3m", "property": "large polarons", "method": {"name": "r²SCAN, by Fröhlich's model and Feynman's solution of it, from the band masses, the Born charges and the vibrations at Γ", "program": "dft", "known_error": "In our tests on six simple semiconductors and halides, the electrons' coupling lay within 20% of the value that follows from measurements in five (listed by Devreese, arXiv:cond-mat/0004497) and was half of it in CuCl (whose measured phonon we took from memory), and holes, edges of d or f bands and compounds of Pb, Bi or Po weren't tested."}, "notes": ["Masses are in electron masses, at the polar phonons' energy from each band edge, and α is the Fröhlich coupling. The model leaves out short-range forces, which can trap a carrier whatever its α.", "The remaining notes are on the crystal's structure and ground state.", "The gap of a halide in r²SCAN is typically 25 to 35% too narrow, by our tests."], "caution": "Some of these results are doubtful; see the notes after them.", "values": {"electron_frohlich_coupling": 3.29, "electron_polaron_binding_meV": 182, "electron_polaron_mass_m_e": 0.97, "hole_frohlich_coupling": 9.48, "hole_polaron_binding_meV": null, "hole_polaron_mass_m_e": null, "mean_longitudinal_polar_phonon_meV": 53}, "structure": {"cell": {"a": 4.06}, "sites": [["Rb", "1a", 0, 0, 0], ["Mg", "1b", 0.5, 0.5, 0.5], ["F", "3c", 0, 0.5, 0.5]], "relaxed_in": "r²SCAN", "starting_structure": "a calculated one from the Materials Project"}, "ground_state": {"method": "r²SCAN", "program": "dft", "energy_above_hull_meV_per_atom": 0, "magnetic_order": "none"}, "notes_on_the_results": {"notes": ["ε∞ is 2.14 and ε₀ is 5.77, and 1/ε∞ − 1/ε₀, as a mean over directions, is 0.293. The longitudinal polar modes that screen most lie between 21 and 63 meV.", "Electrons, at Γ: the conductivity mass is 0.48, and α uses ⟨√m⟩² = 0.48. Summed over the polar modes, α is 3.29, and with a mean phonon of 53 meV the length √(ħ/2mω) is 12.3 Å. The polaron is bound by 182 meV, and its mass is 0.97.", "Holes, at R: the conductivity mass is 3.8, and α uses ⟨√m⟩² = 3.9, over 3 bands. Summed over the polar modes, α is 9.48, and with a mean phonon of 53 meV the length √(ħ/2mω) is 4.3 Å. The polaron is bound by 655 meV, and its mass is 510. The bands' mixing, which is left out, would make the polaron heavier. By direction and band, the masses run from about 1.8 to 35 or more, so one mass stands for them only roughly. The polaron's binding and mass count as no value, since so strongly coupled a carrier may well trap itself and hop, which a large polaron's model doesn't describe."]}, "run_times": {"this_property": ["r²SCAN DFPT Γ-point phonons, permittivity and Born charges with their ground state (5 atoms, 128 k-points, further k-points of its own for the field's response): 14 s on 4 vCPUs (Intel Xeon).", "r²SCAN single point with band energies, 2 runs (5 atoms, 128 k-points, bands at 49 k-points): 4 s each on 4 vCPUs (Intel Xeon).", "Together these used 88 vCPU-seconds."]}}